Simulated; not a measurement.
{"formula": "BaRu3Sn6", "space_group": "Cmcm", "property": "orbital make-up of the electronic states", "method": {"name": "r²SCAN, with Löwdin's projections of the states", "program": "our DFT code", "known_error": "In our tests on 61 crystals, our DFT code and VASP agreed within 0.05 eV on a centre and 1 point on a share nine times in ten, but another choice of orbitals often changes a share by 10 to 60% of itself, and typically moves a centre by 0.1 eV, or by 0.3 for an early metal's d and 0.7 for a metal's p."}, "notes": ["Our DFT code projects the states on free atoms' orbitals, made orthogonal by Löwdin's method, and our own script averages over energy, so counts and shares are approximate.", "A shell's centre is the mean energy of the middle 80% of its filled states, over all its element's atoms, and its marks are the means around their 10% and 90% points. Its count includes its share of the bonds, so a formally empty shell has one too.", "Energies are from the Fermi level, and states are counted down to −12 eV, or −17 for Ba 5p, Sn 5s and Sn 5p. A shell may have gaps between its marks, so its centre is a mean and needn't be a level. Weight in a distant band can pull a mark far out, and the centre too.", "Densities of states are of both spins, and are converged to about 5%, except beside narrow peaks and in dips. Those at the Fermi level are averaged over about 0.1 eV, so beside a steep edge they take in its tail.", "The rest of the states lies in shells that aren't named, such as most elements' outer s, or in no orbital, as between the atoms. Most metals' empty p shells aren't projected on, so their neighbours' counts and shares take in part of that weight.", "The empty d shell of Ba is projected on for the shares, and not for the counts.", "The d shell of Ba is wide enough to take in part of the neighbours' states, so its weight at the Fermi level can be too high.", "These states are calculated without spin–orbit coupling, which would split Ba 5p and Sn 5p."], "structure": {"cell": {"a": 8.141, "b": 26.32, "c": 4.468}, "sites": [["Ba", "4c", 0, 0.0898, 0.25], ["Ru", "4c", 0, 0.5376, 0.25], ["Ru", "8g", 0.1887, 0.7162, 0.25], ["Sn", "4c", 0, 0.2514, 0.25], ["Sn", "4c", 0, 0.6352, 0.25], ["Sn", "8g", 0.1904, 0.8231, 0.25], ["Sn", "8g", 0.191, 0.4527, 0.25]], "relaxed_in": "r²SCAN", "starting_structure": "a calculated one from the Materials Project"}, "values": {"filled_shells": {"Ba 5p": {"electrons_per_atom": 6.0, "centre_eV": -13.93, "lower_mark_eV": -14.0, "upper_mark_eV": -13.5}, "Ru 4d": {"electrons_per_atom": 7.6, "centre_eV": -2.18, "lower_mark_eV": -4.7, "upper_mark_eV": -0.6}, "Sn 5s": {"electrons_per_atom": 1.5, "centre_eV": -7.31, "lower_mark_eV": -9.6, "upper_mark_eV": -3.1}, "Sn 5p": {"electrons_per_atom": 2.6, "centre_eV": -2.96, "lower_mark_eV": -7.1, "upper_mark_eV": -0.8}}, "states_at_the_fermi_level_per_eV_per_atom": 0.41, "mean_states_per_eV_per_atom_in_ranges_from_the_fermi_level": {"−1.5 to 0 eV": 0.76, "−0.3 to 0 eV": 0.57, "0 to 0.3 eV": 0.44, "0 to 1.5 eV": 0.39}, "shares_at_the_fermi_level_percent": {"Ru 4d": 57, "Sn 5p": 29, "Ba 5d": 6, "Sn 5s": 4, "the rest": 4}, "states_at_the_fermi_level_per_eV_per_atom_of_its_element": {"Ba 5d": 0.25, "Ru 4d": 0.78, "Sn 5s": 0.025, "Sn 5p": 0.2}}, "ground_state": {"method": "r²SCAN", "program": "our DFT code", "energy_above_hull_meV_per_atom": 0, "magnetic_order": "none"}, "notes_on_the_results": {"notes": ["Within 1.5 eV of the Fermi level the density of states, per eV and atom and averaged over about 0.1 eV, is highest (1.03) at −1.30 eV. Within 1.5 eV of the Fermi level it is lowest (0.36) at +0.90 eV."]}, "run_times": {"this_property": ["Our DFT code, r²SCAN single point with density of states, 2 runs (20 atoms, 200 k-points, 1,215-point k-mesh for the density of states): 83 s to 1.7 min each on 16 vCPUs (AMD EPYC).", "Of these, the runs added for the analysis of the shells (methods run: r²SCAN) used 22 vCPU-minutes.", "Of these, the runs added for the analysis of the Fermi level (methods run: r²SCAN) used 27 vCPU-minutes.", "A calculation may also rest on runs that weren't added for it."]}}